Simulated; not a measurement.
{"series": "The residual resistivity of aluminides with P on sites of Al, about 12 for each 100 of all the crystal's sites", "what_changes": "the host", "about": "These values are gathered from the members' own records, and the series may have further members that aren't given here. A pair of members is compared in the methods that have both. The methods disagree on it if two put it in opposite orders, each by more than any stated margin, and it's otherwise too close to tell if one is within that margin. Signs are counted likewise. A percentage is null where the mean size is within the margin. Agreement between methods doesn't show that they're right.", "quantities": [{"quantity": "the residual resistivity, in µΩ·cm", "methods_and_checks": ["The Kubo–Greenwood formula on plane-wave DFT in VASP, with our own extrapolation from an added scattering rate η to none, in three random supercells of about 200 sites, with their atoms at rest after relaxations by a learned potential and then PBEsol. The cells' scatter leaves a value unsure by several per cent or more, in all the methods alike, so close members' order is unsure. We didn't calculate whether a crystal would hold so much disorder. We compared about 680 of our results with about 3 defects for each 100 sites, in PBEsol, with the dilute limit by another method and program, which they needn't match exactly. In hosts with ample carriers, about 530 defects with no spin gave a median of 0.99 times that limit, with four fifths between 0.78 and 1.22 times, and all between 0.3 and 2.5. Another 70 weak scatterers, whose limit is under 5 µΩ·cm, gave 0.8 to 2.3 times, and 34 that were run with spin 0.2 to 1.9. In semimetals and other hosts with few carriers, 46 gave 0.1 to 3.3 times. That leaves out the cases that we call unresolved and ten whose guests lay in another place, and no larger amount was compared. The functionals share these errors, so their spread is no bound on them. This method narrowly passed its lab check on crystals. r²SCAN (or PBEsol, for three with moments) was off by a factor of 1.32 on average, where our limit for passing is 1.35, against the measured residual resistivities of 21 crystals with 2 to 26% of vacancies or solutes. It gave 0.6 to 1.3 times the measured value, but 3.5 times for one nitride whose perfect crystal is unstable. It put in the right order all ten pairs that differ only in amount, and whose measured values differ by over 20%. None had interstitials or exchanged atoms, and none was of NiAl, TiN, Ru, Mo, Rh or Ir."], "members": [{"member": "Al3Sc (L12), with 12.0 for each 100 of all its sites, which is 16% of its Al sites", "r²SCAN": 86.3, "PBEsol": 80.6, "LDA": 80.5}, {"member": "CuAl2 (θ phase), with 11.9 for each 100 of all its sites, which is 18% of its Al sites", "note": "In the relaxation up to 15 of a cell's atoms on sites moved by over 0.6 Å, so many of its defects may have changed their form, and the name says only how they began. A relaxation stopped early, with forces of up to 0.26 eV/Å and pressures of up to 0.4 GPa.", "r²SCAN": 67.3, "PBEsol": 61.1, "LDA": 60.2}, {"member": "NiAl (CsCl type), with 11.8 for each 100 of all its sites, which is 24% of its Al sites", "note": "In the relaxation up to 14 of a cell's atoms on sites moved by over 0.6 Å, so many of its defects may have changed their form, and the name says only how they began. A relaxation stopped early, with forces of up to 0.11 eV/Å and pressures of up to 0.4 GPa.", "r²SCAN": 68.3, "PBEsol": 67.7, "LDA": 67.2}, {"member": "RuAl (CsCl type), with 11.8 for each 100 of all its sites, which is 24% of its Al sites", "r²SCAN": 19.0, "PBEsol": 20.2, "LDA": 20.2}], "agreement": {"margin": 2.0, "all methods": {"on_each_member's_sign": {"agree": 4, "disagree": 0}, "on_each_pair's_order": {"agree": 5, "disagree": 0, "too_close_to_tell": 1}}, "PBEsol against r²SCAN": {"on_each_member's_sign": {"agree": 4, "disagree": 0}, "on_each_pair's_order": {"agree": 5, "disagree": 0, "too_close_to_tell": 1}, "mean_difference": -2.82, "mean_absolute_difference_as_percent_of_the_mean_size": 5.7, "mean_absolute_difference_in_changes_between_members_as_percent_of_their_mean_size": 13.5}, "LDA against r²SCAN": {"on_each_member's_sign": {"agree": 4, "disagree": 0}, "on_each_pair's_order": {"agree": 5, "disagree": 0, "too_close_to_tell": 1}, "mean_difference": -3.2, "mean_absolute_difference_as_percent_of_the_mean_size": 6.3, "mean_absolute_difference_in_changes_between_members_as_percent_of_their_mean_size": 14.6}}}]}